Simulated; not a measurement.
{"formula": "InGaS3", "space_group": "P6_1", "property": "piezoelectric response", "method": {"name": "r²SCAN, from the Berry phases and stresses of strained cells, the Born charges and the vibrations at Γ, at 0 K", "program": "dft", "known_error": "In our tests of r²SCAN on three crystals like wurtzite, d₃₃ was 2 to 20% from the measured one, and a soft crystal's coefficients, or those whose electrons' and atoms' parts largely cancel, can be much further off."}, "notes": ["The coefficients are the independent ones of one domain, in Voigt's notation, with x along a and y in the plane of a and b. e is for a held strain, and d for a free crystal. Both change sign in the inverted crystal.", "The remaining notes are on the crystal's structure and ground state.", "The gap in r²SCAN is typically 20 to 30% too narrow, by our tests."], "caution": "Some of these results are doubtful; see the notes after them.", "structure": {"cell": {"a": 6.777, "c": 18.056}, "sites": [["In", "6a", 0.003, 0.3323, 0], ["Ga", "6a", 0.0152, 0.3319, 0.6387], ["S", "6a", 0.0021, 0.7074, 0.011], ["S", "6a", 0.0295, 0.6596, 0.3523], ["S", "6a", 0.0399, 0.366, 0.1489]], "relaxed_in": "r²SCAN", "starting_structure": "a calculated one from the Materials Cloud three-dimensional crystals database, as copied in the data set Massive Atomic Diversity"}, "values": {"largest_longitudinal_e_C_per_m2": 0.06, "largest_longitudinal_d_pC_per_N": 1.2, "largest_shear_d_pC_per_N": 1.6, "size_of_hydrostatic_d_pC_per_N": 0.4, "largest_longitudinal_g_mV_m_per_N": 10.4, "largest_thickness_coupling_k2_percent": 0.1, "largest_shear_thickness_coupling_k2_percent": 0.1, "largest_clamped_film_e31f_C_per_m2": 0.06, "largest_harvesting_figure_GPa": 0.04, "e_C_per_m2": {"e14": -0.01, "e15": 0.04, "e31": 0.0, "e33": -0.06}, "d_pC_per_N": {"d14": -0.4, "d15": 1.6, "d31": 0.4, "d33": -1.2}, "elastic_constants_GPa": {"C11": 50.9, "C12": 22.3, "C13": 19.7, "C33": 66.1, "C44": 23.1}}, "ground_state": {"method": "r²SCAN", "program": "dft", "energy_above_hull_meV_per_atom": 0, "magnetic_order": "none"}, "notes_on_the_results": {"notes": ["The longitudinal e is largest in size along c, at −0.06 C/m². Of that, +0.34 comes from the electrons with the atoms held, and −0.40 from the atoms' shifts, to which the vibration at 180 cm⁻¹ (75% S and 20% In, by kinetic energy) gives −0.45.", "A plate's most nearly longitudinal thickness vibration has a coupling k² of up to 0.1%, with the plate's normal along c. Along it, the static permittivity with the cell held is 12.7, and the stiffness against stretching is 66 GPa. A shear thickness vibration's k² is up to 0.1%, with the normal along any direction normal to c. Its motion is along (x, y, z) = (0.00, 0.00, 1.00) if the normal lies along x, with an e of 0.04 C/m² in size and a stiffness at zero field of 23.1 GPa. The static permittivity along that normal is 8.1.", "In a film that its substrate holds in the plane, the transverse coefficient e₃₁,f, which is the charge on its faces for a stretch in the plane, is up to 0.06 C/m² in size, with the film's normal along any direction 59° from c. With that normal, e₃₁,f is −0.06 C/m² for a stretch along (x, y, z) = (−0.52, 0.10, 0.85) if the normal lies between x and z, against −0.01 for one across that. Of the −0.06, +0.21 comes from the electrons with the atoms held, and −0.27 from the atoms' shifts, to which the vibration at 180 cm⁻¹ (75% S and 20% In, by kinetic energy) gives −0.16. The harvesting figure e₃₁,f²/ε is under 0.1 GPa.", "In size, the largest longitudinal d is 1.2 pC/N, along c. The largest voltage coefficient g of a plate with electrodes on its faces, which is d over the free crystal's permittivity, both along its normal, is 10.4 mV m/N, along c. The largest shear coefficient of any cut is 1.6 pC/N in size, with the field along any direction normal to c, and the shear in a plane that contains the field. The hydrostatic coefficient, which is the polarisation that an equal pressure on all sides gives, is 0.4 pC/N in size. For a field along the polar axis, in whichever sense gives the larger result, the least of the three principal strain coefficients is −0.4 pC/N. That is no further from zero than its error of 0.8 pC/N, so its sign isn't settled.", "No total e here reaches 0.1 C/m², and two programs' values can differ by 0.02 C/m², so e and the figures that follow from it are rough."]}, "run_times": {"this_property": ["r²SCAN DFPT Γ-point phonons, permittivity and Born charges with their ground state (30 atoms, 32 k-points, further k-points of its own for the field's response): 2.4 min on 16 vCPUs (AMD EPYC).", "r²SCAN single point with Berry-phase polarisation, 3 runs (30 atoms, 32 k-points): 20 to 32 s each on 4 vCPUs (AMD EPYC), summing to 80 s.", "r²SCAN single point with Berry-phase polarisation, 2 runs (30 atoms, 32 k-points): 21 to 23 s each on 16 vCPUs (AMD EPYC).", "Together these used 56 vCPU-minutes."]}}